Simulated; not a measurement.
{"formula": "C8H22N2O7", "space_group": "P2_1", "property": "spin–orbit splittings at the band edges", "method": {"name": "r²SCAN with spin–orbit coupling", "program": "dft", "known_error": "In our tests on 11 semiconductors with no atom heavier than tellurium, r²SCAN's split-off energies were typically 5% under the measured ones (in Carrier and Wei, arXiv:cond-mat/0403409), while its gaps are usually too narrow, and its spin splittings have had only one test against measurement (Sakano et al., arXiv:1205.3005)."}, "notes": ["The bands, and so the gap, were made self-consistent with spin–orbit coupling, with no atom moved.", "Coordinates of k are in the reciprocal axes of the conventional cell.", "The remaining notes are on the crystal's structure and ground state.", "In a crystal of molecules, the gap in r²SCAN+rVV10 was typically 35 to 45% narrower than by G₀W₀ in our tests."], "structure": {"cell": {"a": 4.695, "b": 15.624, "c": 8.568, "beta": 102.78}, "sites": [["C", "2a", 0.0168, 0, 0.1777], ["C", "2a", 0.0357, 0.3756, 0.0088], ["C", "2a", 0.067, 0.558, 0.9686], ["C", "2a", 0.0763, 0.5395, 0.6789], ["C", "2a", 0.1171, 0.4106, 0.86], ["C", "2a", 0.1897, 0.2563, 0.3118], ["C", "2a", 0.2023, 0.3535, 0.2962], ["C", "2a", 0.4472, 0.3916, 0.4248], ["H", "2a", -0.0056, 0.3796, 0.313], ["H", "2a", 0.0293, 0.2884, 0.7634], ["H", "2a", 0.0107, 0.123, 0.0622], ["H", "2a", -0.0025, 0.2325, 0.2263], ["H", "2a", 0.0453, 0.0986, 0.3543], ["H", "2a", 0.026, 0.037, 0.9317], ["H", "2a", 0.0306, 0.4979, 0.5744], ["H", "2a", 0.1392, 0.3574, 0.6418], ["H", "2a", 0.1665, 0.2406, 0.4326], ["H", "2a", 0.2124, 0.8617, 0.3293], ["H", "2a", 0.1284, 0.1247, 0.6526], ["H", "2a", 0.2546, 0.9914, 0.2074], ["H", "2a", 0.3045, 0.5607, 0.0107], ["H", "2a", 0.296, 0.6883, 0.5168], ["H", "2a", 0.3091, 0.5552, 0.7077], ["H", "2a", 0.3715, 0.652, 0.3641], ["H", "2a", 0.3544, 0.4137, 0.8771], ["H", "2a", 0.3389, 0.0449, 0.6773], ["H", "2a", 0.452, 0.3939, 0.1339], ["H", "2a", 0.3887, 0.1731, 0.8821], ["H", "2a", 0.4366, 0.2121, 0.1729], ["H", "2a", 0.4596, 0.7587, 0.0474], ["O", "2a", 0.2101, 0.6775, 0.4041], ["O", "2a", 0.2179, 0.8513, -0.0053], ["O", "2a", 0.3276, 0.1057, 0.7031], ["O", "2a", 0.3612, 0.9359, 0.6168], ["O", "2a", 0.3763, 0.2208, 0.9543], ["O", "2a", 0.4411, 0.3729, 0.5679], ["O", "2a", 0.4477, 0.2157, 0.2883], ["N", "2a", 0.008, 0.3506, 0.7252], ["N", "2a", 0.2454, 0.3781, 0.1406]], "relaxed_in": "r²SCAN+rVV10", "starting_structure": "a measured one from the Crystallography Open Database"}, "values": {"r²SCAN_gap_without_the_coupling_eV": 5.25, "r²SCAN_gap_with_the_coupling_eV": 5.25, "valence_top_at": "near k = (0.48, 0, 0.17)", "conduction_bottom_at": "zone-boundary point k = (0.5, 0, −0.5)", "valence_spin_splitting_meV": 1, "conduction_spin_splitting_meV": 0, "conduction_spin_splitting_coefficient_α_eV_Å": "under 0.05"}, "ground_state": {"method": "r²SCAN+rVV10", "program": "dft", "energy_above_hull_meV_per_atom": 88, "magnetic_order": "none"}, "notes_on_the_results": {"notes": ["Without the coupling, neither edge is a threefold level that lies clear of the other bands, so no split-off energy is given.", "Spins at the valence edge: the band's two branches lie 1.1 meV apart. The edge lies 0.122 Å⁻¹ from the zone-boundary point k = (0.5, 0, 0), where time reversal makes them meet, and 1.5 meV higher than the band there. That is more than the splitting, so the edge has been moved by something else, and no linear coefficient describes it.", "Spins at the conduction edge: the band's two branches lie within 1 meV of each other. Near the zone-boundary point k = (0.5, 0, −0.5) they have no splitting that is linear in k, or one with a coefficient under 0.05 eV Å.", "The remaining notes are on the crystal's structure and ground state.", "Its volume ends 6% smaller than in the measured structure from which it began. The calculation leaves out thermal and zero-point expansion."]}, "run_times": {"this_property": ["r²SCAN single point, 2 runs (78 atoms): 9 s (16 k-points) and 24 s (72 k-points) on 16 vCPUs (AMD EPYC).", "r²SCAN single point with band energies, 3 runs (78 atoms, 16 k-points): from 22 s (bands at 36 k-points) to 30 s (bands at 55 k-points) on 16 vCPUs (AMD EPYC), summing to 74 s.", "r²SCAN+SOC single point with band energies (78 atoms, 16 k-points, with a search for the band edges over many further k-points): 1.9 min on 16 vCPUs (AMD EPYC).", "Together these used 59 vCPU-minutes."]}}